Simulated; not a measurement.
{"series": "The ions of Zr(MeCp)₂₋ₙMeₙ, in the gas", "what_changes": "the number of MeCp ligands that Me replaces, n", "about": "These values are gathered from the members' own records, and the series may have further members that aren't given here. A pair of members is compared in the methods that have both. The methods disagree on it if two put it in opposite orders, each by more than any stated margin, and it's otherwise too close to tell if one is within that margin. Signs are counted likewise. A percentage is null where the mean size is within the margin. Agreement between methods doesn't show that they're right.", "quantities": [{"quantity": "the vertical ionisation energy, in eV", "methods_and_checks": ["Single points in PySCF, in a triple-zeta basis with diffuse functions (quadruple zeta for CCSD(T)), on ωB97X-D3(BJ) structures, with a shared spin–orbit shift and, unless the value is vertical, zero-point energy. A member may never have been made. The check that follows covers only the members that are marked as within it. On 24 measured vertical ionisation energies of transition metals' compounds (d⁰ and d¹⁰ halides and oxides, metallocenes and two carbonyls), ωB97M-V is off by a mean of 0.22 eV (2.3%), which passes the limit of 5% that was set beforehand, as do its trends."], "members": [{"member": "Zr(MeCp)2", "ωB97M-V": 5.09, "PBE0-D3(BJ)": 5.16, "r²SCAN-D4": 5.23, "B2GP-PLYP-D3(BJ)": 5.1}, {"member": "Zr(MeCp)Me", "ωB97M-V": 5.7, "PBE0-D3(BJ)": 5.82, "r²SCAN-D4": 5.92, "B2GP-PLYP-D3(BJ)": 5.83, "CCSD(T)": 5.93}, {"member": "ZrMe2", "note": "The singlet of ZrMe2 lies too close to its triplet to be sure of its spin.", "ωB97M-V": 6.28, "PBE0-D3(BJ)": 6.37, "r²SCAN-D4": 6.39, "B2GP-PLYP-D3(BJ)": 6.3, "CCSD(T)": 6.34}], "agreement": {"margin": 0.05, "all methods": {"on_each_member's_sign": {"agree": 3, "disagree": 0}, "on_each_pair's_order": {"agree": 3, "disagree": 0}}, "PBE0-D3(BJ) against ωB97M-V": {"on_each_member's_sign": {"agree": 3, "disagree": 0}, "on_each_pair's_order": {"agree": 3, "disagree": 0}, "mean_difference": 0.0933, "mean_absolute_difference_as_percent_of_the_mean_size": 1.6, "mean_absolute_difference_in_changes_between_members_as_percent_of_their_mean_size": 4.2}, "r²SCAN-D4 against ωB97M-V": {"on_each_member's_sign": {"agree": 3, "disagree": 0}, "on_each_pair's_order": {"agree": 3, "disagree": 0}, "mean_difference": 0.157, "mean_absolute_difference_as_percent_of_the_mean_size": 2.8, "mean_absolute_difference_in_changes_between_members_as_percent_of_their_mean_size": 9.2}, "B2GP-PLYP-D3(BJ) against ωB97M-V": {"on_each_member's_sign": {"agree": 3, "disagree": 0}, "on_each_pair's_order": {"agree": 3, "disagree": 0}, "mean_difference": 0.0533, "mean_absolute_difference_as_percent_of_the_mean_size": 0.9, "mean_absolute_difference_in_changes_between_members_as_percent_of_their_mean_size": 10.1}, "CCSD(T) against ωB97M-V": {"on_each_member's_sign": {"agree": 2, "disagree": 0}, "on_each_pair's_order": {"agree": 1, "disagree": 0}, "mean_difference": 0.145, "mean_absolute_difference_as_percent_of_the_mean_size": 2.4, "mean_absolute_difference_in_changes_between_members_as_percent_of_their_mean_size": 29.3}}}, {"quantity": "the adiabatic ionisation energy, in eV", "methods_and_checks": ["Single points in PySCF, in a triple-zeta basis with diffuse functions (quadruple zeta for CCSD(T)), on ωB97X-D3(BJ) structures, with a shared spin–orbit shift and, unless the value is vertical, zero-point energy. A member may never have been made. Each ion has the lowest form that any start reached. Other isomers weren't searched for, and may lie lower. The check that follows covers only the members that are marked as within it. On 23 measured adiabatic ionisation energies of transition metals' compounds (small oxides, carbonyls, Cp compounds and three monofluorides), ωB97M-V is off by a mean of 0.22 eV (2.9%), which passes the limit of 5% that was set beforehand, as do its trends."], "members": [{"member": "Zr(MeCp)2", "ωB97M-V": 5.01, "PBE0-D3(BJ)": 5.03, "r²SCAN-D4": 5.1, "B2GP-PLYP-D3(BJ)": 4.99}, {"member": "Zr(MeCp)Me", "ωB97M-V": 5.6, "PBE0-D3(BJ)": 5.62, "r²SCAN-D4": 5.65, "B2GP-PLYP-D3(BJ)": 5.64, "CCSD(T)": 5.71}, {"member": "ZrMe2", "note": "The singlet of ZrMe2 lies too close to its triplet to be sure of its spin.", "ωB97M-V": 6.12, "PBE0-D3(BJ)": 6.19, "r²SCAN-D4": 6.22, "B2GP-PLYP-D3(BJ)": 6.12, "CCSD(T)": 6.17}], "agreement": {"margin": 0.05, "all methods": {"on_each_member's_sign": {"agree": 3, "disagree": 0}, "on_each_pair's_order": {"agree": 3, "disagree": 0}}, "PBE0-D3(BJ) against ωB97M-V": {"on_each_member's_sign": {"agree": 3, "disagree": 0}, "on_each_pair's_order": {"agree": 3, "disagree": 0}, "mean_difference": 0.0367, "mean_absolute_difference_as_percent_of_the_mean_size": 0.7, "mean_absolute_difference_in_changes_between_members_as_percent_of_their_mean_size": 4.5}, "r²SCAN-D4 against ωB97M-V": {"on_each_member's_sign": {"agree": 3, "disagree": 0}, "on_each_pair's_order": {"agree": 3, "disagree": 0}, "mean_difference": 0.08, "mean_absolute_difference_as_percent_of_the_mean_size": 1.4, "mean_absolute_difference_in_changes_between_members_as_percent_of_their_mean_size": 4.5}, "B2GP-PLYP-D3(BJ) against ωB97M-V": {"on_each_member's_sign": {"agree": 3, "disagree": 0}, "on_each_pair's_order": {"agree": 3, "disagree": 0}, "mean_difference": 0.00667, "mean_absolute_difference_as_percent_of_the_mean_size": 0.4, "mean_absolute_difference_in_changes_between_members_as_percent_of_their_mean_size": 5.4}, "CCSD(T) against ωB97M-V": {"on_each_member's_sign": {"agree": 2, "disagree": 0}, "on_each_pair's_order": {"agree": 1, "disagree": 0}, "mean_difference": 0.08, "mean_absolute_difference_as_percent_of_the_mean_size": 1.4, "mean_absolute_difference_in_changes_between_members_as_percent_of_their_mean_size": 11.5}}}, {"quantity": "the adiabatic electron affinity, in eV", "methods_and_checks": ["Single points in PySCF, in a triple-zeta basis with diffuse functions (quadruple zeta for CCSD(T)), on ωB97X-D3(BJ) structures, with a shared spin–orbit shift and, unless the value is vertical, zero-point energy. A member may never have been made. Each ion has the lowest form that any start reached. Other isomers weren't searched for, and may lie lower. The check that follows covers only the members that are marked as within it. On 36 measured adiabatic electron affinities of transition metals' compounds (mostly oxides and carbonyls, with only two halides), ωB97M-V is off by a mean of 0.20 eV (9.8%), which passes the limit of 12% that was set beforehand, as do its trends."], "members": [{"member": "Zr(MeCp)2", "ωB97M-V": 0.25, "PBE0-D3(BJ)": 0.42, "r²SCAN-D4": 0.51, "B2GP-PLYP-D3(BJ)": 0.36}, {"member": "Zr(MeCp)Me", "note": "The methods disagree on the spin of Zr(MeCp)Me⁻: the doublet is lower in ωB97M-V, by up to 0.17 eV. The relaxed Zr(MeCp)Me⁻ is taken as the quartet in every method.", "ωB97M-V": 0.34, "PBE0-D3(BJ)": 0.49, "r²SCAN-D4": 0.54, "B2GP-PLYP-D3(BJ)": 0.36, "CCSD(T)": 0.46}, {"member": "ZrMe2", "note": "The singlet of ZrMe2 lies too close to its triplet to be sure of its spin. In the reference determinant of B2GP-PLYP-D3(BJ), ZrMe2⁻ is a mixture of spins (⟨S²⟩ is 1.11, against 0.75 for a pure doublet), which makes B2GP-PLYP-D3(BJ) less sure.", "ωB97M-V": 0.72, "PBE0-D3(BJ)": 0.56, "r²SCAN-D4": 0.56, "B2GP-PLYP-D3(BJ)": 0.62, "CCSD(T)": 0.89}], "agreement": {"margin": 0.05, "all methods": {"on_each_member's_sign": {"agree": 3, "disagree": 0}, "on_each_pair's_order": {"agree": 0, "disagree": 0, "too_close_to_tell": 3}}, "PBE0-D3(BJ) against ωB97M-V": {"on_each_member's_sign": {"agree": 3, "disagree": 0}, "on_each_pair's_order": {"agree": 3, "disagree": 0}, "mean_difference": 0.0533, "mean_absolute_difference_as_percent_of_the_mean_size": 36.6, "mean_absolute_difference_in_changes_between_members_as_percent_of_their_mean_size": 70.2}, "r²SCAN-D4 against ωB97M-V": {"on_each_member's_sign": {"agree": 3, "disagree": 0}, "on_each_pair's_order": {"agree": 0, "disagree": 0, "too_close_to_tell": 3}, "mean_difference": 0.1, "mean_absolute_difference_as_percent_of_the_mean_size": 47.3, "mean_absolute_difference_in_changes_between_members_as_percent_of_their_mean_size": 89.4}, "B2GP-PLYP-D3(BJ) against ωB97M-V": {"on_each_member's_sign": {"agree": 3, "disagree": 0}, "on_each_pair's_order": {"agree": 2, "disagree": 0, "too_close_to_tell": 1}, "mean_difference": 0.01, "mean_absolute_difference_as_percent_of_the_mean_size": 17.6, "mean_absolute_difference_in_changes_between_members_as_percent_of_their_mean_size": 44.7}, "CCSD(T) against ωB97M-V": {"on_each_member's_sign": {"agree": 2, "disagree": 0}, "on_each_pair's_order": {"agree": 1, "disagree": 0}, "mean_difference": 0.145, "mean_absolute_difference_as_percent_of_the_mean_size": 27.4, "mean_absolute_difference_in_changes_between_members_as_percent_of_their_mean_size": 13.2}}}, {"quantity": "the peak of the total cross section for ionisation by electrons, in Å²", "methods_and_checks": ["The binary-encounter-Bethe (BEB) model, on PySCF's Hartree–Fock orbitals with its threshold moved to DFT's ionisation energy, or on G₀W₀'s levels from ωB97X-D3(BJ). Both have core potentials beyond Ne. On 1 measured peak cross section of a transition metal's compound, BEB on Hartree–Fock's levels is off by 0.30 Å² (2.0%), but that is too few to judge."], "members": [{"member": "Zr(MeCp)2", "BEB on Hartree–Fock's levels": 33.2, "BEB on G₀W₀'s levels": 38.2}, {"member": "Zr(MeCp)Me", "BEB on Hartree–Fock's levels": 22.3, "BEB on G₀W₀'s levels": 25.3}, {"member": "ZrMe2", "note": "The singlet of ZrMe2 lies too close to its triplet to be sure of its spin.", "BEB on Hartree–Fock's levels": 12.6, "BEB on G₀W₀'s levels": 13.8}], "agreement": {"BEB on G₀W₀'s levels against BEB on Hartree–Fock's levels": {"on_each_member's_sign": {"agree": 3, "disagree": 0}, "on_each_pair's_order": {"agree": 3, "disagree": 0}, "mean_difference": 3.07, "mean_absolute_difference_as_percent_of_the_mean_size": 13.5, "mean_absolute_difference_in_changes_between_members_as_percent_of_their_mean_size": 18.4}}}, {"quantity": "the mean static electronic polarisability, in Å³", "methods_and_checks": ["ωB97M-V without its VV10 term, in PySCF, with all electrons in x2c-TZVPPall and diffuse functions. The polarisability is the electronic part alone, from the dipole in small static fields. The check that follows covers only the members that are marked as within it. On 16 measured polarisabilities (of hydrides, halides, three metallocenes and OsO4), ωB97M-V is off by a mean of 0.31 Å³ (3.6%), which passes the limit of 6% that was set beforehand, as do its trends."], "members": [{"member": "Zr(MeCp)2", "ωB97M-V": 26.9}, {"member": "Zr(MeCp)Me", "ωB97M-V": 21.4}, {"member": "ZrMe2", "note": "The singlet of ZrMe2 lies too close to its triplet to be sure of its spin.", "ωB97M-V": 16.7}]}]}